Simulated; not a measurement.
{"formula": "CaY2Al2", "space_group": "P4/mbm", "property": "plasma frequency and Fermi velocity", "method": {"name": "r²SCAN", "program": "The DFT code and BoltzTraP2 26.3.1", "known_error": "In our tests on 28 metals, its plasma frequencies missed the measured ones by 13% in the median and were mostly too high, most of all in the magnets Fe and FeSn, at 1.7 and 2.6 times the measured."}, "notes": ["BoltzTraP2 interpolated the bands from 504 irreducible k-points. The sums over the Fermi surface are at 300 K, without spin–orbit coupling. The plasma frequency is Drude's, unscreened. All electrons are taken to have one mean free path λ, which isn't calculated. Correlations that make electrons heavier are left out.", "These are the figures of the magnetic order that is given, and can change much with that order."], "caution": "The crystal's structure or ground state is in some doubt; see the notes after the results.", "structure": {"cell": {"a": 8.332, "c": 3.907}, "sites": [["Ca", "2a", 0, 0, 0], ["Y", "4h", 0.1764, 0.6764, 0.5], ["Al", "4g", 0.3839, 0.8839, 0]], "relaxed_in": "r²SCAN", "starting_structure": "a calculated one from the Alexandria database"}, "values": {"plasma_frequency_eV": 2.58, "rms_fermi_velocity_1e5_m_per_s": 3.42, "resistivity_times_mean_free_path_1e-16_ohm_m2": 27.9, "lowest_plasma_frequency_eV": 1.85, "highest_plasma_frequency_eV": 3.62, "resistivity_times_mean_free_path_along_best_axis_1e-16_ohm_m2": 16.0, "resistivity_times_mean_free_path_along_worst_axis_1e-16_ohm_m2": 44.4, "spin_polarisation_of_current_percent": -10}, "ground_state": {"method": "r²SCAN", "program": "dft", "energy_above_hull_meV_per_atom": 55, "magnetic_order": "ferromagnetic"}, "notes_on_the_results": {"notes": ["The plasma frequency is 1.85 eV in the ab plane and 3.62 along c, with a root mean square of 2.58.", "The resistivity times λ is 44.4 × 10⁻¹⁶ Ω m² in the ab plane and 16.0 along c, with a harmonic mean of 27.9.", "The mean plasma frequency is 1.73 eV for the majority spin and 1.92 eV for the minority spin, which add in squares. In these sums the two spins have 0.25 and 0.34 states per eV and atom, with root-mean-square velocities of 3.51 and 3.35 × 10⁵ m/s. With one relaxation time, the current's spin polarisation is 10%, in favour of the minority spin.", "The remaining notes are on the crystal's structure and ground state.", "DFT often gives a metal weak moments that the real one lacks, so this one's may not be real."]}, "run_times": {"this_property": ["r²SCAN single point with band energies, 7 runs (10 atoms, 448 k-points, spin-polarised): from 16 s (bands at 42 k-points) to 33 s (bands at 320 k-points) on 16 vCPUs (AMD EPYC), summing to 3.0 min.", "BoltzTraP2, band interpolation and Boltzmann transport, 4 runs (10 atoms, 17 bands): from 5 s (210 irreducible k-points) to 9 s (504 irreducible k-points) on 4 vCPUs (AMD EPYC), summing to 27 s.", "Together these used 49 vCPU-minutes."]}}